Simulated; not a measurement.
{"title": "Selective deposition: binding and first reactions of IiPr [1,3-diisopropylimidazol-2-ylidene] on bare Ru(0001)", "notation": "A star marks what is bound to the surface.", "series": [{"series": "Selective deposition: IiPr [1,3-diisopropylimidazol-2-ylidene] on each surface", "what_changes": "the surface"}, {"series": "Selective deposition: each inhibitor on bare Ru(0001)", "what_changes": "the inhibitor"}], "method": {"slab": "The slab was cut from the bulk crystal, with 4 atomic layers. The lowest 2 are held at the bulk's places. For this record DFT relaxed all but the 32 held atoms of the slab's 64 (Ru₆₄), in a periodic cell of 10.79 by 10.79 Å at 120° (1.01 nm²) that is 30 Å high.", "dft": "Plane-wave PAW DFT, with a cutoff of 510 eV (around which the plane waves fade out), a 3×3 mesh of k-points shifted from Γ by 0.5 and 0.5 of a step, Gaussian smearing of 0.2 eV and a dipole correction. Each gas is one molecule in a box, at the same cutoff. Structures were converged on r²SCAN+rVV10's own forces, to 0.03 eV/Å unless a doubt says otherwise, by our optimiser, in which a learned potential only chooses the next point. Each energy is then a single point with a search for lower electronic states, magnetic ones included. The values in optB88-vdW, rev-vdW-DF2 and RPBE are such single points on r²SCAN+rVV10's structures, and not those methods' own minima or saddles. RPBE has no dispersion term, so can put a state that dispersion binds, as it does a large adsorbed molecule, far too high.", "search_for_poses": "Poses of the whole molecule were proposed by the learned potential PET-MAD-S 1.6.0 and another learned potential, from 240 starts and by brief heating. DFT relaxed 6 of the lowest. The bound state is the lowest that stayed whole, of those and of the reactions' own starts, and a lower one may exist.", "search_for_reactions": "The sorts of reaction were chosen by rule, from the molecule's groups and the face's sites. Each was searched with the potential PET-MAD (PET-MAD-S 1.6, learned from r²SCAN without spin), with D3(BJ) added, from many docked starts at a few sites of each kind and from the lowest poses, by climbing from half-made bonds and by driving them. DFT followed the likeliest paths of the likeliest sorts, going by their tops and by how firmly their products are held. A product is its own path's, and a lower one may lie at another site. A saddle has a negative curvature in DFT, and was followed down on both sides. No barrier was searched for between the gas, the bound state and a path's own start. A lower path, or another reaction altogether, may exist.", "warnings": "The optimiser's points go through the program's interface for dynamics, which can warn of a trajectory's energy whenever the search jumps to an unrelated structure. A real change of electronic state at a given structure shows against its single point, and is then listed as a doubt.", "states": "All of these are r²SCAN+rVV10's, unless a key names another method. An atom's number is its place in the cell, and a bonded neighbour is any atom within about 1.3 times the sum of the covalent radii, which at a saddle can be a mere contact. Energies count from the surface before the step, with any arriving gas far away. An imaginary wavenumber is from DFT's curvature along a direction that the optimiser's model gave, so its size is a lower limit. Where a molecule has no bound empty level, its LUMO is a state of its box. A d band's centre is taken from 10 eV below the Fermi level to 5 eV above. The dipole is the whole cell's, and is positive where its positive end is on top. Lists of vibrations hold the other atoms still, and so can give a smaller imaginary one. Positions are those of the molecule and the atoms that hold it, with the vacuum along +z."}, "known_errors": ["This method's transition states missed our check against measurements: r²SCAN+rVV10 put 18 of 19, mostly of small molecules on silicon and metals, lower against the gas than experiments do, and was off by 0.38 eV on average (76% of their mean size, or 3.7 decades in a rate at 250 °C), and rev-vdW-DF2 by 0.30 eV (59%). A second check judged r²SCAN+rVV10's mean errors by pass marks that we fixed beforehand. Its measurements are mostly of small molecules, and its desorptions mostly of weakly bound ones, near 200 K. The 55 free-energy barriers to desorption from metals were 22% off, mostly too high, which passes, but is no better than guessing one value for all (rev-vdW-DF2 was 30% off, mostly too low, and misses). Without Au and Ag r²SCAN+rVV10's error is 32%, which would miss. The 31 on bare oxides and graphite were 18% off, which passes (rev-vdW-DF2 was 29% off, and misses). The 20 prefactors of desorption were 1.5 decades off, mostly too high, which only just passes, but is no better than guessing one value for all. The 16 free-energy barriers to a first reaction on metals were 26% off, mostly too low, which misses (rev-vdW-DF2 was 26% off, mostly too low, and misses). The 14 free-energy barriers to a layer's decomposition on metals were 51% off, mostly too high, which misses, and is no better than guessing one value for all (rev-vdW-DF2 was 50% off, and misses). The worst was four times too high, in a perfect layer that left its fragments no free site, and 3 more layers gave no value. The 10 chances that a precursor reacts at a collision were 4.2 decades off, too high in 8, which misses, and is no better than guessing one value for all (rev-vdW-DF2 was 4.0 decades off, too high in 8, and misses). About half of those references are our estimates from the dose that saturates a face, whereas the calculation is for its best site. The 12 chances that H₂ or CH₄ reacts at a collision with a metal were 1.6 decades off, too high in 12, which passes (rev-vdW-DF2 was 1.0 decades off, too high in 10, and passes). The 43 full layers' densities were 27% off, which misses. On metals the outcome was right for 42 of 43 molecules that react on heating, and 18 of 27 that leave whole, which misses. Another 5 of its slowest cases hadn't ended. No rate was checked for a precursor of Mo, Ru or Hf, on a native oxide, or for any precursor on a layer.", "In r²SCAN+rVV10, 39 bound states moved by 0.02 eV on average (1% of the binding), and by 0.2 eV at most. The tops of 34 fastest reactions moved by 0.11 eV (11% of the barrier): four were lower by 0.1 to 0.5 eV, and three were higher, the worst by 0.8 and 1.2 eV. Once a slower reaction's top fell by 0.5 eV, which made it the fastest. Both searches share their potentials and their rules for sites, so they can miss the same path.", "Outside the rates, energies are electronic ones, extrapolated to no smearing, with no zero-point, thermal or entropy terms and no spin–orbit coupling. They hold for this slab and coverage, and the slab's size wasn't varied for this case.", "The face is one ideal slab, without steps, defects or impurities other than any that its description names, and it carries one such molecule in each cell.", "These are calculated steps on ideal slabs, and no forecast of whether or where a film grows, even where the methods agree. A rule that we built on such steps called 22 of 50 published cases of selective deposition rightly (44%), where always saying “no selectivity” gets 25."], "doubts": ["Some of these results are doubtful; see the notes after them."], "binding": {"value": {"quantity": "adsorption energy, which is negative where it binds. With its sign turned it's the barrier to desorption, if none lies in the way of adsorption", "eV": {"r²SCAN+rVV10": -3.28, "optB88-vdW": -2.68, "rev-vdW-DF2": -2.8, "RPBE": -0.07}, "agreement": "The slab's 3 methods with dispersion agree on the sign, and span 0.60 eV, or 18% of r²SCAN+rVV10's value. RPBE, without dispersion, has the same sign as r²SCAN+rVV10."}, "relaxed_poses_above_the_lowest_in_r²SCAN+rVV10_eV": "0.00, 0.12, 0.13, 0.30, 0.30, 1.02. These are the relaxations' own energies, before any search for a lower magnetic state.", "held_by": "2 bonds between its N and the face's Ru and 5 bonds between its C and the face's Ru", "shortest_distances_Å": {"its N to the face's Ru": 2.07, "its C to the face's Ru": 2.13}, "its_most_stretched_bond": "C–N, by 8%", "states": {"the surface alone": {"bonded_neighbours_Å": {"Ru50": "9 Ru at 2.57 to 2.70", "Ru54": "9 Ru at 2.57 to 2.70"}, "bader_charges_e": {"Ru50": -0.06, "Ru54": -0.06}, "work_function_eV": 5.15, "d_band_centres_from_the_fermi_level_eV": {"Ru50": -1.65, "Ru54": -1.65}, "dipole_e_Å": 0.02}, "the free molecule": {"bonded_neighbours_Å": {"N68": "C69 1.36, C75 1.38, C66 1.46", "N70": "C69 1.36, C74 1.38, C71 1.46"}, "bader_charges_e": {"N68": -1.3, "N70": -1.3}, "homo_lumo_gap_eV": {"r²SCAN+rVV10": 4.77}}, "the bound molecule": {"bonded_neighbours_Å": {"Ru50": "N70 2.08, C69 2.27, 9 Ru at 2.54 to 2.85", "Ru54": "N68 2.07, C69 2.32, 9 Ru at 2.53 to 2.85", "N68": "C75 1.46, C69 1.47, C66 1.50, Ru54 2.07", "N70": "C74 1.47, C69 1.47, C71 1.50, Ru50 2.08"}, "bader_charges_e": {"Ru50": 0.2, "Ru54": 0.2, "N68": -1.06, "N70": -1.04, "sum over the atoms from the gas": -0.58}, "work_function_eV": 3.2, "dipole_e_Å": 1.09}}, "vibrations": {"method": "r²SCAN+rVV10, harmonic, with imaginary wavenumbers written as negative", "moving_atoms": "C9H16N2", "zero_point_energy_less_the_reactants_eV": -0.09, "wavenumbers_per_cm": [3190, 3175, 3124, 3114, 3101, 3100, 3093, 3057, 3051, 3046, 3018, 2973, 2962, 2899, 2893, 2868, 1492, 1483, 1475, 1467, 1460, 1453, 1436, 1431, 1395, 1389, 1379, 1374, 1367, 1359, 1344, 1338, 1328, 1273, 1181, 1179, 1156, 1149, 1138, 1113, 1088, 1041, 1014, 1000, 959, 948, 928, 919, 902, 897, 878, 854, 838, 772, 764, 743, 735, 587, 545, 502, 496, 454, 425, 395, 389, 359, 306, 288, 278, 271, 257, 236, 199, 194, 142, 123, 113, 97, 84, 68, 67]}, "positions_Å": "Ru49 1.35 0.82 12.58; Ru50 -0.08 3.10 12.28; Ru54 2.77 3.10 12.25; Ru55 1.35 5.43 12.46; C65 4.66 2.89 15.53; C66 3.41 3.71 15.31; C67 2.67 3.96 16.62; N68 2.50 3.08 14.31; C69 1.32 3.86 13.90; N70 0.18 3.04 14.34; C71 -0.70 3.51 15.46; C72 -0.92 5.01 15.45; C73 -2.03 2.77 15.47; C74 0.66 1.66 14.47; C75 2.08 1.70 14.47; H76 5.14 2.60 14.58; H77 4.46 1.97 16.09; H78 5.38 3.49 16.09; H79 3.68 4.67 14.85; H80 2.30 3.03 17.05; H81 3.34 4.43 17.34; H82 1.82 4.64 16.46; H83 -0.14 3.24 16.37; H84 -1.47 5.29 16.36; H85 -1.57 5.30 14.60; H86 0.00 5.58 15.39; H87 -2.68 3.14 14.66; H88 -1.93 1.69 15.35; H89 -2.55 2.97 16.41; H90 0.07 1.02 15.11; H91 2.71 1.07 15.09"}, "reactions": [{"sort": "scission of one of its C–H bonds", "equation": "IiPr → C₉H₁₅N₂* + H*, by C–H scission", "reacting_bonds": {"where_the_path's_search_began": "at a C bonded to one C and three H, over one Ru atom", "bonds_to_break": ["C72–H85"], "pairs_that_the_search_drew_together": ["H85–Ru51", "C72–Ru51"]}, "outcome": "One saddle was found on the path. The product has a lower form, which a learned potential found and DFT relaxed, and the way to it wasn't calculated. The reaction energy is that form's.", "doubts": ["Some of these results are doubtful; see the notes after them."], "values": [{"quantity": "barrier, from the bound molecule to the highest saddle", "eV": {"r²SCAN+rVV10": 0.65, "optB88-vdW": 0.74, "rev-vdW-DF2": 0.63, "RPBE": 0.8}, "agreement": "The slab's 3 methods with dispersion span 0.11 eV, or 17% of r²SCAN+rVV10's value."}, {"quantity": "energy of the highest saddle, from the reactants apart", "eV": {"r²SCAN+rVV10": -2.63, "optB88-vdW": -1.94, "rev-vdW-DF2": -2.17, "RPBE": 0.73}, "agreement": "The slab's 3 methods with dispersion agree on the sign, and span 0.69 eV, or 26% of r²SCAN+rVV10's value. RPBE, without dispersion, has the opposite sign to r²SCAN+rVV10."}, {"quantity": "reaction energy with all the products on the surface, from the reactants apart", "eV": {"r²SCAN+rVV10": -3.47, "optB88-vdW": -2.66, "rev-vdW-DF2": -2.94, "RPBE": 0.0}, "agreement": "The slab's 3 methods with dispersion agree on the sign, and span 0.81 eV, or 23% of r²SCAN+rVV10's value."}], "states": [{"state": "the path's start", "is": "a minimum", "energy_eV": -3.28, "lengths_Å": {"C72–H85": 1.11, "H85–Ru51": 2.3, "C72–Ru51": 3.2}, "bonded_neighbours_Å": {"Ru51": "9 Ru at 2.54 to 2.75", "C72": "H86 1.09, H84 1.09, H85 1.11, C71 1.51", "H85": "C72 1.11"}, "bader_charges_e": {"Ru51": -0.03, "C72": 0.02, "H85": -0.01, "sum over the atoms from the gas": -0.58}, "work_function_eV": 3.2, "dipole_e_Å": 1.09, "other_bonds_since_the_reactants": "Ru49–C74, Ru49–C75, Ru50–C69, Ru50–N70, Ru54–N68, Ru54–C69 and Ru55–C69 formed"}, {"state": "the saddle", "is": "a saddle", "energy_eV": -2.63, "lengths_Å": {"C72–H85": 1.54, "H85–Ru51": 1.7, "C72–Ru51": 2.3}, "imaginary_wavenumber_per_cm": 1042, "bonded_neighbours_Å": {"Ru51": "H85 1.70, C72 2.30, 9 Ru at 2.65 to 2.74", "C72": "H86 1.09, H84 1.09, C71 1.52, Ru51 2.30", "H85": "Ru51 1.70"}, "bader_charges_e": {"Ru51": 0.08, "C72": -0.17, "H85": -0.04, "sum over the atoms from the gas": -0.74}, "work_function_eV": 3.23, "dipole_e_Å": 1.07, "other_bonds_since_the_reactants": "Ru49–C74, Ru49–C75, Ru50–C69, Ru50–N70, Ru54–N68, Ru54–C69 and Ru55–C69 formed"}, {"state": "the path's end", "is": "a minimum", "energy_eV": -3.13, "lengths_Å": {"C72–H85": 2.36, "H85–Ru51": 1.84, "C72–Ru51": 2.19}, "bonded_neighbours_Å": {"Ru51": "H85 1.84, C72 2.19, 9 Ru at 2.66 to 2.78", "C72": "H86 1.09, H84 1.09, C71 1.53, Ru51 2.19", "H85": "Ru63 1.82, Ru51 1.84, Ru62 1.89"}, "bader_charges_e": {"Ru51": 0.19, "C72": -0.17, "H85": -0.26, "sum over the atoms from the gas": -1.02}, "work_function_eV": 3.38, "dipole_e_Å": 0.98, "other_bonds_since_the_reactants": "Ru49–C74, Ru49–C75, Ru50–C69, Ru50–N70, Ru54–N68, Ru54–C69, Ru55–C69, Ru62–H85 and 1 more formed"}, {"state": "the settled product", "bonded_neighbours_Å": {"Ru51": "H86 1.88, C72 2.36, 9 Ru at 2.57 to 2.75", "C72": "H84 1.10, H86 1.16, C71 1.53, Ru62 2.18, Ru51 2.36", "H85": "Ru63 1.87, Ru59 1.89, Ru58 1.93"}, "bader_charges_e": {"Ru51": 0.07, "C72": -0.27, "H85": -0.3}, "work_function_eV": 3.33, "dipole_e_Å": 1.01}], "vibrations_at_its_top": {"method": "r²SCAN+rVV10, harmonic, with imaginary wavenumbers written as negative", "moving_atoms": "C9H16N2Ru", "zero_point_energy_less_the_reactants_eV": -0.27, "wavenumbers_per_cm": [3206, 3190, 3109, 3104, 3099, 3090, 3077, 3063, 3049, 3030, 3013, 2958, 2943, 2921, 2869, 1733, 1492, 1482, 1476, 1468, 1443, 1428, 1423, 1397, 1388, 1375, 1370, 1359, 1343, 1331, 1301, 1270, 1197, 1183, 1161, 1153, 1143, 1124, 1088, 1058, 1043, 1004, 993, 976, 958, 948, 923, 894, 884, 856, 846, 774, 767, 751, 729, 705, 589, 580, 523, 498, 479, 428, 400, 392, 362, 356, 350, 301, 279, 272, 233, 206, 201, 184, 161, 153, 143, 128, 120, 90, 86, 73, 70, -1043]}, "positions_Å": {"the saddle": "Ru49 1.33 0.83 12.61; Ru50 -0.07 3.10 12.23; Ru51 -1.37 5.46 12.39; Ru54 2.76 3.10 12.26; Ru55 1.36 5.45 12.43; C65 4.58 2.90 15.59; C66 3.36 3.75 15.33; C67 2.58 4.06 16.59; N68 2.46 3.12 14.32; C69 1.32 3.91 13.87; N70 0.14 3.15 14.28; C71 -0.85 3.80 15.19; C72 -1.24 5.18 14.68; C73 -2.05 2.91 15.44; C74 0.57 1.77 14.49; C75 1.99 1.75 14.51; H76 5.08 2.59 14.66; H77 4.34 1.99 16.16; H78 5.30 3.48 16.17; H79 3.67 4.69 14.85; H80 2.15 3.15 17.03; H81 3.25 4.51 17.34; H82 1.78 4.77 16.39; H83 -0.32 3.93 16.15; H84 -2.01 5.59 15.34; H85 -2.40 5.01 13.67; H86 -0.40 5.88 14.70; H87 -2.62 2.68 14.52; H88 -1.79 1.96 15.90; H89 -2.74 3.44 16.11; H90 -0.06 1.14 15.11; H91 2.59 1.11 15.15", "the settled product": "Ru49 1.35 0.81 12.54; Ru50 -0.05 3.07 12.23; Ru51 -1.39 5.47 12.31; Ru54 2.76 3.11 12.25; Ru55 1.33 5.43 12.46; Ru58 5.41 3.10 12.30; Ru59 4.06 5.51 12.31; Ru62 -2.68 3.18 12.36; Ru63 -4.09 5.48 12.29; C65 4.45 2.90 15.69; C66 3.21 3.72 15.38; C67 2.36 3.97 16.62; N68 2.38 3.09 14.31; C69 1.19 3.84 13.90; N70 0.07 2.98 14.29; C71 -1.10 3.48 15.09; C72 -2.09 4.23 14.19; C73 -1.80 2.35 15.83; C74 0.58 1.62 14.45; C75 2.00 1.69 14.46; H76 4.96 2.58 14.77; H77 4.21 2.01 16.27; H78 5.14 3.51 16.27; H79 3.51 4.68 14.94; H80 1.94 3.03 16.99; H81 2.98 4.40 17.41; H82 1.55 4.67 16.40; H83 -0.67 4.17 15.82; H84 -3.01 4.41 14.75; H85 -5.40 4.70 13.38; H86 -1.68 5.32 14.16; H87 -2.18 1.60 15.14; H88 -1.15 1.88 16.57; H89 -2.66 2.78 16.36; H90 0.00 0.93 15.04; H91 2.64 1.07 15.07"}, "notes_on_the_results": {"doubts": ["In the saddle the molecule comes within 2.8 Å of its periodic image, so the values are those of a crowded layer."]}}], "rates": {"about": "Rates are by transition-state theory, from each named method's energies on r²SCAN+rVV10's structures, with a value for each temperature. The spread is the range of the methods' logarithms. rev-vdW-DF2 and optB88-vdW are close kin, so their agreement shows little. Gases are ideal, with their translation, rigid rotation, symmetry number and spin. Calculated vibrations are r²SCAN+rVV10's harmonic ones, of the whole molecule and of the surface's light atoms that it engages. A small imaginary one counts as real, and any under 50 cm⁻¹ is raised to that. Every site is taken to cover 0.2 nm², to match the calculated one, to ignore its neighbours and to trap each molecule that strikes it while it's empty. Desorption follows from that by detailed balance. “At once” marks a constant over kT/h, about 10¹³ s⁻¹, where this theory fails and no spread is given. A reaction's rate is how fast an unreacted site is converted for good, if that were its only reaction. A product can fall back until its by-product leaves, or until a further step uses it up, which is assumed to take a second. Only the time that a site spends unreacted is counted, so a rate can exceed that step's. An H atom that splits off an arriving molecule on a metal is assumed not to return. The rate includes the wait for a molecule, so it can't exceed the collisions, and methods that all reach that limit may still differ on the barrier. Tunnelling, other conformers and a weakly bound molecule's free gliding are left out, so the spread isn't the whole error. These are single steps on an ideal face, and not rates of growth.", "celsius": [150, 250, 350, 450], "gas_pressure_Pa": 10, "log10_collisions_with_a_site_per_second": [4.3, 4.3, 4.2, 4.2], "the_whole_molecule": {"vibrations": "calculated", "entropy_of_adsorption_J_per_mol_K_at_250_C_and_1_bar": -227, "desorption": {"log10_prefactor_per_second_at_250_C": 19.9, "arrhenius_activation_energy_eV_at_250_C": {"r²SCAN+rVV10": 3.32, "rev-vdW-DF2": 2.84, "optB88-vdW": 2.71}, "log10_rate_constant_per_second": {"r²SCAN+rVV10": [-19.7, -12.1, -7.0, -3.3], "rev-vdW-DF2": [-14.0, -7.5, -3.1, 0.0], "optB88-vdW": [-12.4, -6.2, -2.0, 0.9], "spread": [7.3, 5.9, 5.0, 4.2]}}, "log10_share_of_sites_taken_if_it_did_not_react": {"r²SCAN+rVV10": [0.0, 0.0, 0.0, 0.0], "rev-vdW-DF2": [0.0, 0.0, 0.0, 0.0], "optB88-vdW": [0.0, 0.0, 0.0, 0.0], "spread": [0.0, 0.0, 0.0, 0.0]}}, "reactions": [{"equation": "IiPr → C₉H₁₅N₂* + H*, by C–H scission", "note": "By r²SCAN+rVV10 at 150 °C its H could return within a second, so its rate holds only if that H is carried off.", "vibrations": "calculated", "over_its_transition_state_from_the_bound_molecule": {"log10_prefactor_per_second_at_250_C": 13.2, "arrhenius_activation_energy_eV_at_250_C": {"r²SCAN+rVV10": 0.52, "rev-vdW-DF2": 0.49, "optB88-vdW": 0.6}, "log10_rate_constant_per_second": {"r²SCAN+rVV10": [7.0, 8.2, 9.0, 9.6], "rev-vdW-DF2": [7.3, 8.4, 9.2, 9.7], "optB88-vdW": [6.0, 7.4, 8.3, 9.0], "spread": [1.3, 1.0, 0.9, 0.7]}}, "log10_reverse_rate_constant_per_second": {"r²SCAN+rVV10": [3.8, 5.8, 7.1, 8.1], "rev-vdW-DF2": [4.7, 6.5, 7.7, 8.6], "optB88-vdW": [5.3, 6.9, 8.1, 8.9], "spread": [1.5, 1.1, 1.0, 0.8]}, "log10_chance_that_a_colliding_molecule_reacts_before_it_leaves": {"r²SCAN+rVV10": [0.0, 0.0, 0.0, 0.0], "rev-vdW-DF2": [0.0, 0.0, 0.0, 0.0], "optB88-vdW": [0.0, 0.0, 0.0, 0.0], "spread": [0.0, 0.0, 0.0, 0.0]}, "log10_rate_per_site_per_second": {"r²SCAN+rVV10": [4.3, 4.3, 4.2, 4.2], "rev-vdW-DF2": [4.3, 4.3, 4.2, 4.2], "optB88-vdW": [4.3, 4.3, 4.2, 4.2], "spread": [0.0, 0.0, 0.0, 0.0]}}]}, "notes_on_the_results": {"doubts": ["The bound molecule comes within 2.9 Å of its periodic image, so its energy includes that contact."]}, "run_times": ["placing of the adsorbate's starts, by geometry alone: 4 s on 4 vCPUs (AMD EPYC).", "relaxations with a learned potential, and not DFT, 2 runs (91 atoms): 2 to 30 s each on one shared H100.", "anneals by molecular dynamics, and relaxations with a learned potential, and not DFT, 2 runs (91 atoms): 47 to 48 s each on one shared H100.", "search for poses with the learned potential PET-MAD-S 1.6.0 and D3 (91 atoms): 1,790 s on 16 vCPUs (AMD EPYC).", "r²SCAN+rVV10 relaxation, with the learned potential PET-MAD choosing the steps, 8 runs (64 to 91 atoms): 97 to 971 s each on 16 vCPUs (AMD EPYC, Intel Xeon).", "r²SCAN+rVV10 single point, with a search for lower electronic states, 6 runs (64 to 91 atoms): 640 to 1,123 s each on 16 vCPUs (AMD EPYC, Intel Xeon).", "r²SCAN+rVV10 relaxation of a molecule in the DFT code, with the learned potential PET-MAD choosing the steps (27 atoms): 37 s on 8 vCPUs (AMD EPYC).", "r²SCAN+rVV10 single point of a molecule in the DFT code, with a search for lower electronic states (27 atoms): 41 s on 8 vCPUs (AMD EPYC).", "search for the step's paths with the learned potential PET-MAD and D3(BJ) (91 atoms): 1,464 s on 16 vCPUs (AMD EPYC).", "r²SCAN+rVV10 search for saddles and their ends in the DFT code, with the learned potential PET-MAD choosing the steps (91 atoms): 2,475 s on 32 vCPUs (Intel Xeon).", "rev-vdW-DF2 single point, with a search for lower electronic states, 3 runs (64 to 91 atoms): 241 to 422 s each on 16 vCPUs (AMD EPYC).", "optB88-vdW single point, with a search for lower electronic states, 3 runs (64 to 91 atoms): 293 to 1,158 s each on 16 vCPUs (AMD EPYC, Intel Xeon).", "RPBE single point, with a search for lower electronic states, 3 runs (64 to 91 atoms): 235 to 568 s each on 16 vCPUs (AMD EPYC).", "rev-vdW-DF2 single point of a molecule in the DFT code, with a search for lower electronic states (27 atoms): 33 s on 8 vCPUs (AMD EPYC).", "optB88-vdW single point of a molecule in the DFT code, with a search for lower electronic states (27 atoms): 61 s on 8 vCPUs (Intel Xeon).", "RPBE single point of a molecule in the DFT code, with a search for lower electronic states (27 atoms): 35 s on 8 vCPUs (Intel Xeon).", "rev-vdW-DF2 single points on 3 structures in the DFT code, with a search for lower electronic states (91 atoms): 1,986 s on 16 vCPUs (Intel Xeon).", "optB88-vdW single points on 3 structures in the DFT code, with a search for lower electronic states (91 atoms): 1,809 s on 16 vCPUs (Intel Xeon).", "RPBE single points on 3 structures in the DFT code, with a search for lower electronic states (91 atoms): 1,919 s on 16 vCPUs (Intel Xeon).", "r²SCAN+rVV10 force constants by finite differences in the DFT code, 7 runs (64 to 91 atoms): 234 to 13,975 s each on 16 vCPUs (AMD EPYC, Intel Xeon).", "r²SCAN+rVV10 force constants by finite differences in the DFT code (27 atoms): 3,811 s on 8 vCPUs (Intel Xeon)."]}